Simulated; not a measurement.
{"formula": "Cs3NpO2Cl4", "space_group": "C2/c", "property": "surface energy and band edges", "of": {"face": "(1 1 -1)", "termination": "Cs2Cl, with 2 Cl at 0.40 Å beneath it as cut"}, "method": {"name": "r²SCAN+rVV10 on a slab", "program": "dft", "known_error": "Magnets with a gap are untested, and on ten faces of other crystals ionisation energies were on average 0.8 eV too low in r²SCAN and 0.4 eV off in HSE06, and up to 1.7 and 1.1 too low."}, "notes": ["The slab was started in the crystal's magnetic order, and no other was tried at the face.", "Its f electrons can settle in other orbitals than the crystal's, which isn't checked directly. In our tests that moved a metal's surface energy by about 0.1 J/m², and made an oxide's far too high.", "The band edges are the crystal's own, and leave out the face's states in the gap.", "The moments are sizes, for each element's outermost atoms, however deep those lie. Each is within a sphere whose radius is about 0.4 of its atom's shortest bond, so a change in that bond at the face changes the value by that alone.", "The cut breaks 13.7 Cs–Cl (3.41 to 3.79 Å) and 2.0 Cs–O (3.14 Å) bonds per nm², for the two new faces together.", "The slab's atoms weren't shaken in DFT, so any distortion that orders the orbitals at the face may have been missed. In our tests with a U on six faces whose ions have a choice of orbitals, shaking lowered two surface energies, by 12 and 23%.", "The slab is bare and stoichiometric. A learned potential (PET-OMat) chose its cut and starting positions, from which r²SCAN+rVV10 relaxed it, with its middle held. A reconstruction may have been missed.", "The remaining notes are on the crystal's structure and ground state.", "A partly filled 5f shell has several states in r²SCAN, and a calculation can end in one that is up to 0.1 eV per atom above the lowest, with another gap and another ranking of the magnetic orders.", "The ground state's moments on neptunium are the spins alone, without the orbital moments that spin–orbit coupling brings. The real moments on neptunium, and their order, may be quite different, or they may vanish.", "r²SCAN puts the filled 5f levels of neptunium too high and the empty ones too low, so the real gap may be much wider than r²SCAN's, as it was by 1.5 to 2 eV in our tests of three dioxides.", "With spin–orbit coupling a gap in r²SCAN+rVV10 is usually too narrow, so it needn't be nearer the real one than the gap without.", "r²SCAN+rVV10 can choose the wrong magnetic order, or give one to a crystal that really has none."], "caution": "The crystal's structure or ground state is in some doubt; see the notes after the results.", "structure": {"cell": {"a": 15.575, "b": 7.166, "c": 12.657, "beta": 117.57}, "sites": [["Cs", "4e", 0, 0.0741, 0.25], ["Cs", "8f", 0.1508, 0.3102, 0.6274], ["Np", "4c", 0.25, 0.25, 0], ["O", "8f", 0.1983, 0.1053, 0.8665], ["Cl", "8f", 0.0959, 0.1793, 0.0468], ["Cl", "8f", 0.1533, 0.4442, 0.3641]], "relaxed_in": "r²SCAN+rVV10", "starting_structure": "a measured one from the Crystallography Open Database", "slab": {"atoms": 60, "thickness_A": 18.4, "surface_cell": {"a": 8.57, "b": 11.93, "gamma": 91.2}}}, "values": {"surface_energy_J_per_m2": 0.26, "ionisation_energy_eV": 4.42, "electron_affinity_eV": 2.49, "gap_at_face_eV": 1.83, "filled_surface_states_above_valence_top_eV": 0.1, "tensile_surface_stress_averaged_over_directions_N_per_m": 0.0, "outer_atoms_move_out_from_slab_middle_A": {"Cs": -0.11, "Cl": -0.09}, "moment_within_spheres_of_topmost_atoms_μB": {"Np": 1.55}, "their_moment_within_spheres_in_the_crystal_μB": {"Np": 1.54}}, "ground_state": {"method": "r²SCAN+rVV10", "program": "dft", "energy_above_hull_meV_per_atom": 11, "magnetic_order": "ferromagnetic", "kind_of_order_is_decided_in_this_method": false}, "notes_on_the_results": {"notes": ["A calculation of the band edges in HSE06 failed.", "The values leave out spin–orbit coupling, which takes the crystal's gap from 1.93 to 1.75 eV, and can move both band edges.", "The remaining notes are on the crystal's structure and ground state.", "The magnetic order is undecided, since the lowest states are too close to rank with confidence. The spins lie 7.2 Å or more apart and hardly couple, so they would be paramagnetic at all but the lowest temperatures."]}, "run_times": {"this_property": ["The learned potential PET-OMat, first guess at the structure, which DFT may not use (20 atoms): 11 s on 4 vCPUs (AMD EPYC).", "The learned potential PET-OMat, screening and relaxations of candidate slabs, 4 runs: from 91 s (at most 96 atoms, 1 face) to 9.4 min (at most 96 atoms, 14 faces) on 16 vCPUs (AMD EPYC), summing to 18 min.", "r²SCAN+rVV10 relaxation in a fixed cell, 6 runs (spin-polarised, cell with vacuum): from 21 min (40 atoms, 4 k-points, 5 steps) to 77 min (80 atoms, 4 k-points, 8 steps) on 16 vCPUs (AMD EPYC), summing to 4.4 h.", "r²SCAN+rVV10 single point, 13 runs (spin-polarised): from 4.3 min (20 atoms, 24 k-points) to 58 min (40 atoms, 9 k-points, cell with vacuum) on 16 vCPUs (AMD EPYC), summing to 4.0 h.", "r²SCAN+rVV10 single point, 4 runs (spin-polarised): from 9.8 min (60 atoms, 6 k-points, cell with vacuum) to 3.7 h (40 atoms, 56 k-points, cell with vacuum) on 32 vCPUs, summing to 4.6 h.", "r²SCAN+rVV10 single point, with its SCF unconverged, 2 runs (spin-polarised, cell with vacuum): 24 min (60 atoms, 6 k-points) and 1.9 h (40 atoms, 56 k-points) on 16 vCPUs (AMD EPYC).", "r²SCAN+rVV10 single point with band energies, with its SCF unconverged (60 atoms, 6 k-points, bands at 17 k-points, spin-polarised, cell with vacuum): 28 min on 16 vCPUs (AMD EPYC).", "r²SCAN+rVV10 single point with band energies, 2 runs (60 atoms, 6 k-points, bands at 17 k-points, spin-polarised, cell with vacuum): 12 to 24 min each on 32 vCPUs.", "r²SCAN+rVV10 single point with band energies, 2 runs (spin-polarised): 3.1 min (20 atoms, 12 k-points, bands at 1 k-point) and 53 min (80 atoms, 6 k-points, bands at 17 k-points, cell with vacuum) on 16 vCPUs (AMD EPYC).", "HSE06 single point with band energies (20 atoms, 12 k-points, bands at 4 k-points, spin-polarised): 27 min on 16 vCPUs (AMD EPYC).", "HSE06 single point with band energies (20 atoms, 12 k-points, bands at 4 k-points, spin-polarised): 6.0 min on 32 vCPUs (AMD EPYC).", "PBEsol+U single point, 3 runs (20 atoms, 4 k-points, spin-polarised): 17 s to 2.0 min each on 4 vCPUs (AMD EPYC), summing to 2.7 min.", "PBEsol+U search for the lowest filling of the orbitals (20 atoms, 4 k-points, spin-polarised, light settings): 3.5 min on 4 vCPUs (AMD EPYC).", "HSE06 single point, unfinished (40 atoms, 4 k-points, spin-polarised, cell with vacuum): 5.0 h on 16 vCPUs (AMD EPYC).", "HSE06 single point, with its SCF unconverged, 2 runs (40 atoms, 2 k-points, spin-polarised, cell with vacuum): 4.8 to 6.3 min each on 16 vCPUs (AMD EPYC).", "HSE06 single point, 2 runs (40 atoms, 2 k-points, spin-polarised, cell with vacuum): 4.5 to 4.7 h each on 16 vCPUs.", "Together these used 602 vCPU-hours.", "These runs were for 4 cuts of its faces together."]}}